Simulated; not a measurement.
{"material": "amorphous SiO₂/largely crystalline HfO₂ with an oxide layer of 50% La and 50% Li", "family": "dipole layers between amorphous silica and largely crystalline hafnia", "design": {"dopant": "La", "codopant": "Li", "share": 50}, "added_cations_1e14_per_cm2": {"La": 3.63, "Li": 3.63}, "method": "Learned potentials made this structure. NEP89 quenched the two films, and PET-MAD relaxed them, and then, with every mass set to 25 u, melted the middle of the stack at 5000 K, held it at 3200 K for 4.5 ps, cooled it to 1400 K in 9 ps and then to 100 K, and relaxed it. r²SCAN at 500 eV (PAW, Γ point, dipole correction) then relaxed it for up to 12 steps, towards 0.12 eV/Å. Atoms tagged 0 stayed where the potentials put them, and those tagged 2 moved as one body. The undoped stacks' and crystalline oxides' values were calculated beforehand in the DFT code, with the same PAW files. A threshold shift is the vacuum step of a blank, which is the same stack with a layer of HfO₂, less this stack's.", "check_against_measurements": "This method missed its check: for six elements, differences between mean shifts were 0.32 V off, where 0.25 was allowed and predicting no change gives 0.44. That supports a large change's direction, and not its size. The other quantities are unchecked. No measured shift was compared for Li.", "limits": "There is no silicon channel, gate metal or fixed charge, and the layer was put at the interface by hand. The potentials have no explicit long-range electrostatics. PET-MAD's energies favour large dipoles more than r²SCAN's do, so it probably exaggerates differences between layers. The slab's free faces can set its gap. The melt's height is fixed by an assumed volume for each oxide, which the added thickness mostly repeats.", "note": "This is one small glass. Its step scatters from glass to glass by 0.6 to 1.2 V, depending on the layer, so only the mean of many is a prediction. A state's shares are as the DFT code divides it among the atoms, and another division would give other shares.", "zero_of_the_shifts": "The blank only adds HfO₂ to HfO₂, which should shift nothing, yet its vacuum step lies 0.26 ± 0.05 V from that of the stack with no layer, for an unknown cause. So the zero of these shifts is unsure by about that much, and those from the blank were mostly more negative than the measured ones.", "threshold_shift_of_all_cells_V": {"mean": -0.989, "standard_error": 0.079, "cells": 128, "mean_from_the_stack_with_no_layer": -0.724}, "r2SCAN": {"vacuum_step_hafnia_less_silica_eV": 0.359, "slab_gap_eV": 3.953, "highest_filled_state_shares": {"Si": 0.0, "O": 0.95, "Hf": 0.05, "Li": 0.0, "La": 0.0}, "lowest_empty_state_shares": {"Si": 0.21, "O": 0.7, "Hf": 0.0, "Li": 0.05, "La": 0.04}, "threshold_shift_V": -1.321, "largest_force_left_eV_per_angstrom": 0.113, "dopants": {"La": {"effective_coordination_number": 5.34, "oxygen_bond_angstrom": 2.407, "share_of_its_oxygens_on_Si": 0.48, "share_of_its_oxygens_on_Hf": 0.67}, "Li": {"effective_coordination_number": 2.59, "oxygen_bond_angstrom": 1.893, "share_of_its_oxygens_on_Si": 0.9, "share_of_its_oxygens_on_Hf": 0.2}}, "Si_O_Si_bridges": 41, "oxygens_on_one_Si": 14, "O_O_bonds": 0}, "structure_from_the_learned_potentials": {"cell_angstrom": [10.5, 10.5, 28.0], "elements": "Si O Si O O Si Si O Si O O O O Si O Si O O O O Si O Si O O Si Si Si O O O O Si O O Si O O O Si O O O Si O Si O O O O O O O Si Si O O O O O O O Si Si Si O Si O O Si O O Hf Hf Hf Hf Hf O O O Hf Hf O Hf Hf O O O O O O Hf O O O O O O Hf Hf O Hf O O O O O O Hf O O O Hf O Hf O Hf Hf O O O O O Hf O Hf O O O O O Hf Hf O Hf Hf O O O O O O O O Li O O O Li Li O La La O La Li La O O O", "tags": "1111001010010000000001011110000101010010101000101011001100011111111100112221222221112211211212121111121211121212221211212212121212211221211121221111111111111111", "positions_angstrom": [[7.367, 4.854, 8.843], [4.633, 3.766, 11.807], [0.602, 2.595, 11.774], [1.074, 3.495, 12.982], [0.617, 8.298, 5.529], [5.634, 7.336, 8.209], [5.986, 4.589, 11.536], [6.863, 6.361, 8.659], [9.225, 0.336, 11.235], [8.092, 10.269, 7.605], [0.619, 5.64, 5.664], [5.067, 8.058, 9.534], [3.835, 1.949, 5.038], [0.667, 4.243, 6.495], [4.625, 6.351, 7.383], [8.202, 0.136, 6.011], [4.425, 3.103, 7.28], [7.179, 9.641, 5.199], [0.771, 4.534, 8.093], [8.822, 2.155, 8.239], [4.677, 1.736, 8.118], [9.792, 1.653, 12.09], [8.435, 2.931, 6.872], [3.068, 6.594, 10.034], [7.203, 4.45, 12.56], [4.441, 8.273, 13.674], [3.174, 1.018, 10.615], [1.352, 7.004, 6.125], [7.817, 1.752, 5.888], [5.42, 7.312, 5.037], [9.778, 3.491, 6.172], [10.381, 0.089, 10.101], [3.579, 0.453, 5.681], [0.189, 3.372, 10.411], [2.006, 3.444, 6.062], [4.404, 7.253, 10.786], [9.753, 10.49, 5.53], [1.272, 7.04, 7.758], [3.892, 9.535, 16.926], [5.799, 8.831, 5.603], [4.175, 0.68, 11.775], [2.869, 7.014, 5.576], [5.394, 9.54, 14.088], [7.788, 0.97, 8.654], [6.238, 1.427, 8.442], [0.658, 9.84, 6.026], [8.888, 4.949, 9.374], [2.009, 0.063, 5.472], [1.116, 8.4, 9.887], [0.725, 9.852, 7.635], [7.944, 0.66, 10.238], [7.313, 4.799, 15.649], [3.978, 0.544, 7.26], [3.627, 3.347, 5.884], [0.366, 6.396, 14.516], [2.485, 10.482, 9.58], [5.976, 8.555, 7.196], [4.214, 4.76, 5.285], [7.401, 4.099, 7.395], [0.453, 7.894, 15.201], [8.834, 9.789, 12.361], [3.898, 2.05, 9.515], [10.454, 4.637, 9.49], [1.599, 6.976, 9.381], [8.532, 5.773, 16.103], [6.419, 4.13, 9.95], [1.03, 9.87, 9.244], [1.82, 5.72, 14.535], [4.566, 9.791, 5.121], [4.319, 6.324, 5.781], [1.954, 1.768, 11.388], [9.886, 5.306, 15.36], [6.811, 4.389, 21.431], [9.398, 2.636, 22.53], [4.148, 9.638, 22.522], [2.598, 0.71, 17.413], [9.4, 9.636, 22.527], [8.251, 0.889, 22.955], [5.402, 6.137, 20.947], [2.68, 6.138, 21.142], [1.564, 4.389, 21.434], [5.022, 6.034, 18.835], [6.449, 4.369, 19.33], [7.777, 7.932, 17.766], [9.397, 6.135, 22.529], [5.442, 4.392, 22.906], [6.691, 1.012, 19.292], [6.188, 2.005, 16.95], [0.192, 7.891, 22.896], [5.31, 6.95, 14.015], [4.089, 4.252, 18.322], [1.564, 7.889, 21.426], [0.793, 4.372, 19.09], [8.25, 4.389, 22.958], [6.237, 6.486, 17.33], [0.191, 4.384, 22.903], [10.182, 6.479, 13.069], [4.118, 0.948, 18.718], [0.061, 2.445, 18.684], [0.02, 9.568, 18.818], [9.039, 9.544, 17.202], [6.813, 7.884, 21.427], [3.604, 1.311, 15.698], [2.677, 2.641, 21.146], [4.36, 4.177, 15.123], [9.058, 2.527, 17.301], [5.754, 1.678, 14.063], [0.153, 2.631, 20.948], [5.434, 2.686, 18.781], [7.932, 6.135, 21.136], [1.316, 9.639, 17.162], [5.398, 2.647, 20.946], [6.814, 0.889, 21.428], [2.677, 9.64, 21.134], [5.42, 0.358, 15.689], [5.44, 0.89, 22.895], [5.39, 5.775, 15.552], [5.014, 9.447, 18.817], [8.251, 7.882, 22.955], [8.86, 5.954, 17.684], [7.927, 2.64, 21.141], [3.001, 7.892, 22.953], [6.43, 9.642, 17.285], [4.148, 2.64, 22.532], [4.02, 7.77, 19.005], [1.562, 0.888, 21.428], [1.407, 2.351, 17.156], [3.001, 0.887, 22.953], [6.547, 8.001, 19.349], [0.15, 9.64, 20.942], [5.442, 7.889, 22.899], [2.389, 8.008, 16.323], [7.948, 0.856, 17.614], [3.0, 4.392, 22.963], [4.149, 6.139, 22.532], [0.107, 6.326, 18.844], [5.4, 9.634, 20.939], [1.388, 0.823, 19.236], [1.257, 7.943, 19.379], [5.458, 6.122, 11.233], [0.157, 6.134, 20.949], [3.805, 6.483, 16.586], [0.191, 0.884, 22.902], [7.924, 9.636, 21.145], [4.172, 3.861, 9.963], [4.1, 8.197, 12.047], [3.072, 8.384, 14.495], [9.381, 0.76, 19.09], [8.665, 5.675, 12.516], [1.24, 5.342, 12.588], [9.268, 7.935, 19.122], [2.337, 4.507, 16.573], [7.634, 2.749, 14.596], [1.286, 6.482, 17.259], [3.609, 2.57, 13.537], [5.693, 0.269, 12.649], [9.039, 9.198, 14.635], [7.749, 0.562, 15.429], [8.09, 7.312, 15.679], [0.665, 5.91, 10.178]]}, "structure_after_r2SCAN": {"cell_angstrom": [10.5, 10.5, 28.0], "elements": "Si O Si O O Si Si O Si O O O O Si O Si O O O O Si O Si O O Si Si Si O O O O Si O O Si O O O Si O O O Si O Si O O O O O O O Si Si O O O O O O O Si Si Si O Si O O Si O O Hf Hf Hf Hf Hf O O O Hf Hf O Hf Hf O O O O O O Hf O O O O O O Hf Hf O Hf O O O O O O Hf O O O Hf O Hf O Hf Hf O O O O O Hf O Hf O O O O O Hf Hf O Hf Hf O O O O O O O O Li O O O Li Li O La La O La Li La O O O", "tags": "1111001010010000000001011110000101010010101000101011001100011111111100112221222221112211211212121111121211121212221211212212121212211221211121221111111111111111", "positions_angstrom": [[7.342, 4.847, 8.838], [4.451, 3.837, 11.632], [0.533, 2.531, 11.686], [1.004, 3.474, 12.855], [0.617, 8.298, 5.529], [5.634, 7.336, 8.209], [5.836, 4.614, 11.437], [6.863, 6.361, 8.659], [9.186, 0.295, 11.18], [8.092, 10.269, 7.605], [0.619, 5.64, 5.664], [5.038, 8.093, 9.492], [3.835, 1.949, 5.038], [0.667, 4.243, 6.495], [4.625, 6.351, 7.383], [8.202, 0.136, 6.011], [4.425, 3.103, 7.28], [7.179, 9.641, 5.199], [0.771, 4.534, 8.093], [8.822, 2.155, 8.239], [4.677, 1.736, 8.118], [9.738, 1.595, 12.05], [8.435, 2.931, 6.872], [3.029, 6.622, 9.945], [7.032, 4.442, 12.472], [4.205, 8.332, 13.545], [3.117, 0.963, 10.554], [1.352, 7.004, 6.125], [7.817, 1.752, 5.888], [5.42, 7.312, 5.037], [9.778, 3.491, 6.172], [10.326, 0.104, 10.023], [3.579, 0.453, 5.681], [0.137, 3.273, 10.303], [2.006, 3.444, 6.062], [4.33, 7.292, 10.719], [9.753, 10.49, 5.53], [1.272, 7.04, 7.758], [3.592, 9.611, 16.716], [5.799, 8.831, 5.603], [4.142, 0.67, 11.687], [2.869, 7.014, 5.576], [5.18, 9.57, 13.96], [7.788, 0.97, 8.654], [6.238, 1.427, 8.442], [0.658, 9.84, 6.026], [8.861, 4.933, 9.379], [2.009, 0.063, 5.472], [0.958, 8.352, 9.884], [0.725, 9.852, 7.635], [7.895, 0.663, 10.229], [7.045, 4.905, 15.432], [3.978, 0.544, 7.26], [3.627, 3.347, 5.884], [0.143, 6.419, 14.289], [2.461, 10.366, 9.566], [5.976, 8.555, 7.196], [4.214, 4.76, 5.285], [7.401, 4.099, 7.395], [0.245, 7.904, 14.986], [8.793, 9.69, 12.229], [3.806, 2.018, 9.456], [10.426, 4.602, 9.478], [1.536, 6.959, 9.382], [8.279, 5.858, 15.869], [6.326, 4.133, 9.874], [0.98, 9.823, 9.242], [1.594, 5.74, 14.325], [4.566, 9.791, 5.121], [4.319, 6.324, 5.781], [1.864, 1.672, 11.313], [9.625, 5.358, 15.135], [6.425, 4.454, 21.188], [9.012, 2.701, 22.286], [3.762, 9.703, 22.279], [2.258, 0.768, 17.181], [9.014, 9.7, 22.284], [7.865, 0.954, 22.712], [5.016, 6.202, 20.703], [2.294, 6.203, 20.899], [1.178, 4.454, 21.19], [4.67, 6.115, 18.588], [6.104, 4.435, 19.08], [7.455, 7.977, 17.566], [9.011, 6.199, 22.286], [5.056, 4.456, 22.663], [6.327, 1.056, 19.063], [5.893, 2.062, 16.727], [-0.194, 7.956, 22.652], [5.04, 6.978, 13.842], [3.743, 4.302, 18.111], [1.178, 7.954, 21.182], [0.452, 4.419, 18.85], [7.864, 4.454, 22.714], [5.953, 6.538, 17.125], [-0.195, 4.449, 22.66], [9.997, 6.456, 12.83], [3.774, 1.034, 18.473], [-0.283, 2.508, 18.441], [-0.31, 9.624, 18.592], [8.733, 9.594, 17.03], [6.427, 7.949, 21.184], [3.298, 1.356, 15.471], [2.291, 2.706, 20.902], [4.106, 4.2, 14.97], [8.716, 2.583, 17.043], [5.562, 1.71, 13.92], [-0.233, 2.696, 20.704], [5.092, 2.758, 18.552], [7.546, 6.2, 20.892], [1.003, 9.686, 16.927], [5.012, 2.712, 20.703], [6.428, 0.954, 21.184], [2.291, 9.704, 20.891], [5.125, 0.419, 15.522], [5.054, 0.955, 22.651], [5.109, 5.808, 15.371], [4.681, 9.526, 18.596], [7.865, 7.946, 22.712], [8.574, 6.001, 17.453], [7.541, 2.705, 20.898], [2.615, 7.957, 22.709], [6.13, 9.709, 17.073], [3.762, 2.705, 22.289], [3.662, 7.86, 18.741], [1.176, 0.953, 21.185], [1.052, 2.394, 16.904], [2.615, 0.952, 22.71], [6.184, 8.063, 19.109], [-0.236, 9.705, 20.699], [5.056, 7.954, 22.655], [2.13, 8.042, 16.171], [7.627, 0.894, 17.429], [2.614, 4.457, 22.72], [3.763, 6.204, 22.288], [-0.217, 6.376, 18.611], [5.014, 9.699, 20.696], [1.038, 0.882, 18.986], [0.913, 8.013, 19.126], [5.399, 6.178, 11.159], [-0.229, 6.199, 20.705], [3.54, 6.51, 16.422], [-0.195, 0.949, 22.658], [7.538, 9.701, 20.902], [4.042, 3.863, 9.823], [3.918, 8.265, 11.912], [2.824, 8.443, 14.338], [9.04, 0.84, 18.881], [8.396, 5.757, 12.413], [1.091, 5.332, 12.431], [8.927, 7.975, 18.915], [2.032, 4.527, 16.371], [7.432, 2.802, 14.551], [1.0, 6.509, 17.047], [3.448, 2.61, 13.385], [5.628, 0.302, 12.584], [8.903, 9.294, 14.53], [7.54, 0.6, 15.252], [7.85, 7.395, 15.461], [0.668, 5.842, 10.187]]}, "run_times": ["melt and quench of 2 cells with the learned potential PET-MAD, 64 runs (160 atoms): 3,018 to 5,734 s each on 4 vCPUs (AMD EPYC, Intel Xeon).", "r²SCAN relaxation, 128 runs (160 atoms): 147 to 932 s each on 16 vCPUs (AMD EPYC, Intel Xeon).", "HSE06 single point, 4 runs (160 atoms): 391 to 880 s each on 16 vCPUs (AMD EPYC, Intel Xeon)."]}